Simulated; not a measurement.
{"formula": "Ca2Zn(BO3)2", "space_group": "C2/m", "property": "lattice thermal conductivity", "of": {"temperature_K": 600}, "method": {"name": "the phonons' Boltzmann equation by relaxation times, with three-phonon and isotope scattering, and wave-like tunnelling between branches, on forces from r²SCAN", "program": "The DFT code and phono3py 4.13, with our own scripts for the force constants", "known_error": "In our tests near 300 K, some in PBEsol, crystals that were too anharmonic for this method or had imaginary modes came out at 0.3 to 4 times the measured value."}, "notes": ["The crystal is taken as perfectly ordered, and any mixing of its elements on one kind of site, as in a solid solution, would usually lower the conductivity, and greatly if their masses differ widely.", "An element's sites are numbered in the order in which the structure lists them.", "Wavevectors q are in the reciprocal axes of the conventional cell.", "The remaining notes are on the crystal's structure and ground state.", "The gap in r²SCAN is typically 20 to 30% too narrow, by our tests."], "caution": "Some of these results are doubtful; see the notes after them.", "values": {"conductivity_W_per_m_K": null}, "structure": {"cell": {"a": 8.758, "b": 5.039, "c": 5.874, "beta": 117.71}, "sites": [["Ca", "4i", 0.2033, 0, 0.6842], ["Zn", "2a", 0, 0, 0], ["B", "4i", 0.4515, 0, 0.2409], ["O", "4i", 0.2772, 0, 0.1387], ["O", "8j", 0.0449, 0.2658, 0.2912]], "relaxed_in": "r²SCAN", "starting_structure": "a calculated one from the Open Quantum Materials Database"}, "ground_state": {"method": "r²SCAN", "program": "dft", "energy_above_hull_meV_per_atom": 44, "magnetic_order": "none"}, "notes_on_the_results": {"notes": ["The conductivity isn't settled, since the fitted force constants give imaginary phonons, among them a long sound wave of 4i cm⁻¹ at q = (0, 1/9, 0) (in the Brillouin zone of C2/m), moving the atoms mostly along c, with 38% of its kinetic energy on O (25% on O2 and 13% on O1), 30% on Ca and 24% on Zn, which may be the fit's error or a real instability.", "With the imaginary modes simply left out, phono3py gives 1.9 W/(m K) at 600 K, as a mean over directions, with principal values from 1.7 to 2.1. That is by relaxation times and tunnelling, and without four-phonon scattering. It may be far off, and counts as no value. In our test in DFT, five real crystals with modes of up to 110i cm⁻¹ came out at 0.3 to 1.9 times their measured conductivities.", "A separate calculation of its harmonic spectrum, by frozen waves, found no imaginary mode at its own wavevectors."]}, "run_times": {"this_property": ["Drawing of randomly displaced supercells: 1 s on 4 vCPUs (AMD EPYC).", "r²SCAN single point, 116 runs: from 9 s (33 atoms, 2×2×2 k-mesh) to 42 s (44 atoms, 12 k-points) on 4 vCPUs (Intel Xeon), summing to 43 min.", "r²SCAN single point, 16 runs (55 atoms): from 4 s (9 k-points) to 18 s (12 k-points) on 16 vCPUs, summing to 2.1 min.", "r²SCAN DFPT permittivity and Born charges with their ground state (11 atoms, 100 k-points, further k-points of its own for the field's response): 8 s on 16 vCPUs (AMD EPYC).", "phono3py, harmonic phonons, after a fit of force constants to given forces (11 atoms, 810 q-points): 74 s on 16 vCPUs (AMD EPYC).", "phono3py, phonon Boltzmann transport by relaxation times with three-phonon scattering, after a fit of force constants to given forces (11 atoms, 810 q-points): 5.2 min on 16 vCPUs (AMD EPYC).", "Together these used 5.2 vCPU-hours."]}}